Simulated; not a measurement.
{"formula": "Pb5ZrTi4O15", "space_group": "Cmm2", "property": "point defect", "of": {"defect": "Tl on Pb's site", "site": ["Pb", "2a", 0, 0, 0]}, "method": {"name": "DD-RSH-CAM supercell at one k-point, with the atoms held where r²SCAN left them after a search in PBEsol, and corrected for its size", "program": "VASP 6.6.1, with our DFT code for the band gap and the permittivities, and pydefect 0.10.1 for the correction", "known_error": "Four deep acceptors' levels were 0.4 to 1.2 eV deeper than measured."}, "notes": ["Spin–orbit coupling is left out, and could move a level in the 6p shell of Tl by half an eV or more, though hardly one in its 6s shell.", "Only the nearest neighbours are listed, so longer bonds may be left out.", "The remaining notes are on the crystal's structure and ground state.", "The gap in r²SCAN is typically 20 to 30% too narrow, by our tests."], "structure": {"cell": {"a": 5.526, "b": 27.645, "c": 4.381}, "sites": [["Pb", "2a", 0, 0, 0], ["Pb", "4e", 0, 0.2004, -0.0056], ["Pb", "4e", 0, 0.3974, 0.9962], ["Zr", "2b", 0, 0.5, 0.4433], ["Ti", "4e", 0, 0.1025, 0.4478], ["Ti", "4e", 0, 0.2991, 0.4461], ["O", "2b", 0, 0.5, 0.8924], ["O", "4c", 0.25, 0.25, 0.3507], ["O", "4e", 0, 0.103, 0.8459], ["O", "4e", 0, 0.2997, 0.8443], ["O", "8f", 0.2403, 0.0529, 0.3517], ["O", "8f", 0.2484, 0.3485, 0.3477]], "relaxed_in": "r²SCAN", "starting_structure": "a calculated one from the Materials Project"}, "values": {"host_band_gap_eV": 3.92, "stable_charges": [1, -1], "transition_levels": [{"charges": "+1/-1", "above_valence_band_eV": 0.98, "below_conduction_band_eV": 2.94}]}, "ground_state": {"method": "r²SCAN", "program": "our DFT code", "energy_above_hull_meV_per_atom": 10, "magnetic_order": "none"}, "notes_on_the_results": {"notes": ["Charges from +1 to −1 were calculated, in a supercell of 100 atoms whose images lie 10.4 Å apart. There, at one mean-value k-point, away from Γ, VASP relaxed ten defect structures with PBEsol, and then, with r²SCAN, the best at each charge that the defect held. A relaxation stops, often at its first step in the second functional, once it is predicted to gain under 4 meV more in the first or 8 meV in the second, and that gain is counted. One that runs out of steps may have up to 50 meV left. The size correction (after Kumagai and Oba) uses a static permittivity of 19 to 84 by axis. Of three sites it is on the one that is lowest at a charge of −1, by 0.15 and 0.20 eV in PBEsol. Its other charges were started only there, and on another site its levels may differ.", "VASP then ran DD-RSH-CAM on four of the defect's structures and on the perfect cell, with the atoms held. Those are the states that were stable in r²SCAN or might become so, and the hybrid hasn't tested any other charge. The valence-band top is the perfect cell's highest level, moved by r²SCAN's step from its k-point to the true top, and the gap of 3.9 eV is DD-RSH-CAM's by our DFT code. These values leave out spin–orbit coupling, which narrows the ground state's gap by 0.03 eV. DD-RSH-CAM's share of exact exchange falls from 100% at short range to 17% at long range, which is the inverse of the crystal's electronic permittivity, and is half way between at 0.3 Å. Where a band edge is made of d levels whose shell isn't full, DD-RSH-CAM's gap can be far too wide: by 1 to 3 eV in the monoxides from MnO to NiO (Liu et al., 2020, J. Phys.: Condens. Matter 32, 015502). In our tests it is 0.7 eV too wide in TiO₂, whose shell is empty, and in LiCoO₂, whose cobalt has no moment, it is 6.5 eV where HSE06 gives 4.2.", "As the Fermi level rises through the gap, the defect's charge goes from +1 to −1. (+1/−1) lies 0.98 eV above the valence-band top and 2.94 eV below the conduction-band bottom. It takes more than one electron at once (negative U), and there the charge 0 lies 0.27 eV higher.", "Counting from the valence-band top, the study from r²SCAN's energies, in HSE06's gap of 3.2 eV, has (+1/−1) at 0.56 eV. That puts (+1/−1) 2.64 eV below HSE06's conduction-band bottom.", "At a charge of −1, it has 12 O at 2.80 to 3.24 Å, where Pb had 8 O at 2.50 to 2.93 Å, and lies 0.3 Å off the site. At a charge of +1, it has 8 O at 2.29 to 2.76 Å, where Pb had 8 O at 2.50 to 2.93 Å."]}, "run_times": {"this_property": ["Our DFT code, r²SCAN DFPT permittivity and Born charges with their ground state (25 atoms, 30 k-points, further k-points of its own for the field's response): 47 s on 16 vCPUs (AMD EPYC).", "Our DFT code, RPA@r²SCAN dielectric matrix at one q-point with its ground state (25 atoms, 6 k-points, 1,396 empty bands, 150 eV screening cutoff): 2.6 min on 16 vCPUs (AMD EPYC).", "Our DFT code, DD-RSH-CAM single point (25 atoms, 30 k-points): 2.3 min on 16 vCPUs (AMD EPYC).", "Our DFT code, DD-RSH-CAM's screened stand-in single point with band energies (25 atoms, 30 k-points, bands at 4 k-points): 4.0 min on 16 vCPUs (AMD EPYC).", "Our DFT code, r²SCAN single point (25 atoms, 30 k-points): 22 s on 4 vCPUs (AMD EPYC).", "Our DFT code, HSE06 single point with band energies (25 atoms, 30 k-points, bands at 4 k-points): 4.1 min on 16 vCPUs (AMD EPYC).", "Our DFT code, r²SCAN single point with band energies (25 atoms, 72 k-points, bands at 4 k-points): 44 s on 4 vCPUs (AMD EPYC).", "Our DFT code, r²SCAN DFPT Γ-point phonons, permittivity and Born charges with their ground state (25 atoms, 30 k-points, further k-points of its own for the field's response): 2.4 min on 16 vCPUs (AMD EPYC).", "Our DFT code, r²SCAN DFPT Γ-point phonons with their ground state (25 atoms, 100 k-points): 3.1 min on 16 vCPUs (AMD EPYC).", "pydefect, finite-size charge corrections, 18 runs: 2 to 6 s each on 4 vCPUs (AMD EPYC), summing to 57 s.", "Its runs, timed or not, include those on the perfect crystal, and the semilocal search for the defect's structures."]}}